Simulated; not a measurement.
{"formula": "K8SnSb4", "space_group": "Fd-3m", "property": "band gap", "method": {"name": "HSE06, without phonons or spin–orbit coupling, but for the values that name the coupling", "program": "dft", "known_error": "In our tests on 27 semiconductors to which it gave under 1 eV, HSE06 missed the measured gap by 0.2 eV on average."}, "notes": ["HSE06's band edges were sought on its k-mesh, at points where the ground state's bands lie at or near their edges, and where its own levels pointed to a narrower gap. So a place that symmetry doesn't fix is usually taken from those bands, and is only rough.", "The change that spin–orbit coupling makes to the gap is from HSE06 made self-consistent with it.", "In our tests on 16 gaps under 4 eV, HSE06 with the coupling was 0.2 eV narrower than measured on average, and it can be 1 eV narrower in an ionic crystal.", "Coordinates of k are in the reciprocal axes of the conventional cell."], "caution": "The crystal's structure or ground state is in some doubt; see the notes after the results.", "structure": {"origin_choice": 2, "cell": {"a": 16.224}, "sites": [["K", "16c", 0, 0, 0], ["K", "48f", 0.3986, 0.125, 0.125], ["Sn", "8a", 0.125, 0.125, 0.125], ["Sb", "32e", 0.2283, 0.2283, 0.2283]], "relaxed_in": "r²SCAN+rVV10", "starting_structure": "a measured one from the Crystallography Open Database"}, "values": {"band_gap_eV": 0.84, "gap_type": "indirect, but nearly direct", "valence_top_at": "near k = (0.5, 0.5, 0)", "conduction_bottom_at": "Γ", "least_direct_gap_eV": 0.86, "least_direct_gap_at": "Γ", "band_gap_with_spin_orbit_eV": 0.67, "least_direct_gap_with_spin_orbit_eV": 0.68}, "ground_state": {"method": "r²SCAN+rVV10", "program": "dft", "energy_above_hull_meV_per_atom": 0, "band_gap_eV": 0.48, "band_gap_with_spin_orbit_eV": 0.34, "magnetic_order": "none"}, "notes_on_the_results": {"notes": ["At their nearest, the two edges' k-points lie 0.27 Å⁻¹ apart.", "The coupling changes the ground state's gap by at most a third, and on average narrows its direct gaps by under a third of the least one, so the bands are taken not to be inverted by it.", "The remaining notes are on the crystal's structure and ground state.", "The ground state's band edges weren't searched for again with spin–orbit coupling, so its gap with that may be too wide."]}, "run_times": {"this_property": ["HSE06 single point with band energies (26 atoms, 16 k-points, bands at 2 k-points): 44 s on 32 vCPUs (AMD EPYC).", "HSE06 single point with band energies (26 atoms, 4 k-points, bands at 3 k-points): 33 s on 16 vCPUs (AMD EPYC).", "HSE06+SOC single point with band energies (26 atoms, 16 k-points, bands at 1 k-point): 3.0 min on 32 vCPUs (AMD EPYC).", "Together these used 2.2 vCPU-hours."]}}